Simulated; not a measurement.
{"formula": "MgIr2Sn", "space_group": "P4/mmm", "property": "Mössbauer parameters", "of": {"nucleus": "193Ir"}, "method": {"name": "r²SCAN", "program": "dft", "known_error": "These runs use's own PAW data, which differ from the ground state's."}, "notes": ["Spin–orbit coupling is left out, which can move the gradients at and beside Ir and Sn. In our tests it moved some heavy elements' by next to nothing, and Bi's in Bi₂Se₃ by over half."], "caution": "The crystal's structure or ground state is in some doubt; see the notes after the results.", "structure": {"cell": {"a": 3.205, "c": 6.168}, "sites": [["Mg", "1a", 0, 0, 0], ["Ir", "2h", 0.5, 0.5, 0.2514], ["Sn", "1b", 0, 0, 0.5]], "relaxed_in": "r²SCAN", "starting_structure": "a calculated one from the Open Quantum Materials Database"}, "values": {"sites": {"Ir": {"isomer_shift_mm_per_s": -1.06, "quadrupole_splitting_mm_per_s": -1.61, "Vzz_1e21_V_per_m2": -10.4, "asymmetry": 0, "Vzz_axis": "along c"}}}, "ground_state": {"method": "r²SCAN", "program": "dft", "energy_above_hull_meV_per_atom": 108, "magnetic_order": "none"}, "notes_on_the_results": {"notes": ["The parameters are for atoms at rest. Velocities are for the γ ray of 73 keV. The splitting has the sign of eQVzz, for the ground level's tabulated quadrupole moment Q of +751 mb (Stone, IAEA, INDC(NDS)-0833, 2021).", "By Löwdin's projections in the DFT code, Ir's d orbitals hold 8.40 electrons, and dxy + dx²−y² − (dxz + dyz)/2 − dz² is −0.03, with z along the axis of Vzz. These counts move charge from anions to cations, so they compare only between sites with like neighbours, and to about 0.03 electron. A positive imbalance makes Vzz more positive, but uneven p orbitals, which aren't counted, often outweigh it.", "The isomer shift is against Ir metal, from the density at the nucleus by a straight line that is fitted to the measured shifts of 7 sites. So few sites make the known error itself unsure, and five of them are complex ions, which we calculated in salts of our own choice.", "The remaining notes are on the crystal's structure and ground state.", "Another structure of this formula, one from the Materials Project in space group Fm-3m, lies 90 meV per atom below the crystal."]}, "run_times": {"this_property": ["r²SCAN single point with electric field gradients (4 atoms, 15,552 k-points): 90 s on 4 vCPUs (Intel Xeon).", "r²SCAN single point with electric field gradients on a coarser k-mesh as a check (4 atoms, 5,832 k-points): 72 s on 4 vCPUs (Intel Xeon).", "r²SCAN single point (4 atoms, 3,388 k-points): 31 s on 4 vCPUs (Intel Xeon).", "Together these used 13 vCPU-minutes."]}}